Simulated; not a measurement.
{"formula": "Cs6Au3H2Br", "space_group": "C2/m", "property": "orbital make-up of the electronic states", "method": {"name": "r²SCAN+rVV10, with Löwdin's projections of the states", "program": "our DFT code", "known_error": "In our tests on 61 crystals, our DFT code and VASP agreed within 0.05 eV on a centre and 1 point on a share nine times in ten, but another choice of orbitals often changes a share by 10 to 60% of itself, and typically moves a centre by 0.1 eV, or by 0.3 for an early metal's d and 0.7 for a metal's p."}, "notes": ["Our DFT code projects the states on free atoms' orbitals, made orthogonal by Löwdin's method, and our own script averages over energy, so counts and shares are approximate.", "A shell's centre is the mean energy of the middle 80% of its filled states, over all its element's atoms, and its marks are the means around their 10% and 90% points. Its count includes its share of the bonds, so a formally empty shell has one too.", "Energies are from the valence-band top, and states are counted down to −12 eV, or −17 for Cs 5p and Br 4p. A shell may have gaps between its marks, so its centre is a mean and needn't be a level. Weight in a distant band can pull a mark far out, and the centre too.", "The shares of the highest filled and the lowest empty state are means over any states that are degenerate with them. Those within 0.3 eV can differ, since a flatter band nearby can outweigh that state.", "The empty d shell of Cs isn't projected on, so the other atoms' shares take in part of that weight.", "These states are calculated without spin–orbit coupling, which would split Au 5d, Br 4p and Cs 5p.", "The remaining notes are on the crystal's structure and ground state.", "In our tests on compounds of Rh, Ir, Pd, Pt or Au with oxygen or a halogen, the gap in r²SCAN+rVV10 was typically 30 to 50% narrower than HSE06's, which may itself be too wide."], "caution": "Some of these results are doubtful; see the notes after them.", "structure": {"cell": {"a": 21.356, "b": 4.874, "c": 9.83, "beta": 105.01}, "sites": [["Cs", "4i", 0.1709, 0, 0.6025], ["Cs", "4i", 0.1737, 0, 0.0634], ["Cs", "4i", 0.4843, 0, 0.2382], ["Au", "2a", 0, 0, 0], ["Au", "4i", 0.3419, 0, 0.6771], ["H", "4i", 0.3274, 0, 0.1629], ["Br", "2c", 0, 0, 0.5]], "relaxed_in": "r²SCAN+rVV10", "starting_structure": "a calculated one from the Alexandria database"}, "values": {"filled_shells": {"Cs 5p": {"electrons_per_atom": 6.0, "centre_eV": -8.12, "lower_mark_eV": -8.4, "upper_mark_eV": -7.9}, "Au 5d": {"electrons_per_atom": 10.0, "centre_eV": -1.82, "lower_mark_eV": -2.0, "upper_mark_eV": -1.7}, "H 1s": {"electrons_per_atom": 1.6, "centre_eV": -0.21, "lower_mark_eV": -0.6, "upper_mark_eV": -0.1}, "Br 4p": {"electrons_per_atom": 5.8, "centre_eV": -2.27, "lower_mark_eV": -2.4, "upper_mark_eV": -1.9}}, "shares_within_0.3_eV_of_the_valence_band_top_percent": {"H 1s": 74, "Au 5d": 1, "the rest": 25}, "shares_within_0.3_eV_of_the_conduction_band_bottom_percent": {"H 1s": 1, "Br 4p": 1, "the rest": 97}, "shares_of_the_highest_filled_state_percent": {"H 1s": 69, "the rest": 31}, "shares_of_the_lowest_empty_state_percent": {"Br 4p": 2, "the rest": 98}}, "ground_state": {"method": "r²SCAN+rVV10", "program": "our DFT code", "energy_above_hull_meV_per_atom": 82, "magnetic_order": "none"}, "notes_on_the_results": {"notes": ["The highest energy at which Cs 5p holds most of the states is −7.85 eV, and the next band begins 5.35 eV above that.", "The rest of the states lies in shells that aren't named, such as most elements' outer s, or in no orbital, as between the atoms. At the conduction-band bottom it is so large that the named shells are a poor description. Most metals' empty p shells aren't projected on, so their neighbours' counts and shares take in part of that weight."]}, "run_times": {"this_property": ["Our DFT code, r²SCAN+rVV10 single point with density of states (12 atoms, 108 k-points, 864-point k-mesh for the density of states): 96 s on 16 vCPUs (Intel Xeon)."]}}